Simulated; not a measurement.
{"formula": "Rb3Li2PbCl9", "space_group": "P-3m1", "property": "Bader charges", "method": {"name": "r²SCAN+rVV10, with Bader's analysis of the density", "program": "our DFT code", "known_error": "In our tests on over 100 crystals, our DFT code's and VASP's mean charges of an element differed by 0.01 e in the median, and by about 0.3 e at most, in perchlorates, where our DFT code's match a calculation with all the electrons."}, "notes": ["Sites are numbered by element in the order of the structure's list, and are given only where an element's atoms differ by 0.05 e or more.", "A Bader charge is not an oxidation state: in a salt it's usually smaller, and in an alloy it also counts how the atoms share the space.", "Our own script averages the atoms' charges, and gives any maximum of the density on a bond between two like atoms of a non-metal or metalloid to those atoms.", "The values leave out spin–orbit coupling."], "caution": "The crystal's structure or ground state is in some doubt; see the notes after the results.", "values": {"mean_charges_e": {"Rb": 0.89, "Li": 0.9, "Pb": 1.76, "Cl": -0.69}, "charges_of_unlike_sites_e": {"Cl1": -0.87, "Cl2": -0.6}, "mean_basin_volumes_Å3": {"Rb": 28.6, "Li": 3.6, "Pb": 16.1, "Cl": 32.2}}, "structure": {"cell": {"a": 7.185, "c": 8.918}, "sites": [["Rb", "1a", 0, 0, 0], ["Rb", "2d", "1/3", "2/3", 0.3029], ["Li", "2d", "1/3", "2/3", 0.8927], ["Pb", "1b", 0, 0, 0.5], ["Cl", "3e", 0.5, 0, 0], ["Cl", "6i", 0.1665, 0.8335, 0.6634]], "relaxed_in": "r²SCAN+rVV10", "starting_structure": "a calculated one from the Alexandria database"}, "ground_state": {"method": "r²SCAN+rVV10", "program": "our DFT code", "energy_above_hull_meV_per_atom": 32, "magnetic_order": "none"}, "notes_on_the_results": {"notes": ["The remaining notes are on the crystal's structure and ground state.", "At its size, the gap in r²SCAN+rVV10 is typically 20 to 40% too narrow, by our tests, and can be under half the real one."]}, "run_times": {"this_property": ["Our DFT code, r²SCAN+rVV10 single point with Bader charges (15 atoms, 135 k-points): 26 s on 4 vCPUs (Intel Xeon)."]}}